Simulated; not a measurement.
{"formula": "HgTe", "space_group": "F-43m", "property": "the elastic constants, and the bulk, shear and Young's moduli", "method": {"name": "small strains, starting from the crystal as relaxed in r²SCAN+D4", "program": "our DFT code", "run_in": "r²SCAN+D4", "as_run": ["Our DFT code strained the relaxed crystal, in r²SCAN+D4."], "in_general": "The cell is strained slightly along each independent direction, its atoms are relaxed, and the elastic constants are read from the stresses, in the ground state's own method and magnetic order. The moduli are Hill's means for a dense polycrystal at 0 K. They say how a perfect crystal gives at first, and nothing of when it yields or breaks. Our DFT code, VASP or ABINIT gives the forces and stresses, and our own scripts fit the constants to them. Outside our DFT code they also relax the atoms, and they correct VASP's stress for its cutoff."}, "notes": ["Our DFT code strained the relaxed crystal, in r²SCAN+D4."], "structure": {"cell": {"a": 6.543}, "sites": [["Hg", "4a", 0, 0, 0], ["Te", "4c", 0.25, 0.25, 0.25]], "relaxed_in": "r²SCAN+D4", "starting_structure": "a measured one from the Crystallography Open Database"}, "values": {"bulk_modulus_in_GPa": 42, "shear_modulus_in_GPa": 14, "Young's_modulus_in_GPa": 37}, "notes_on_the_results": {"notes": ["Elastic constants in GPa (atoms relaxed under strains of about 2%): C₁₁ = 51.9, C₁₂ = 36.9, C₄₄ = 20.4.", "A polycrystal, by Hill's mean: bulk modulus 41.9 GPa, shear modulus 13.7 GPa, Young's modulus 36.9 GPa, Poisson's ratio 0.35.", "A scan of these strained cells with the program dftd4 found no sharp step in D4."]}, "run_times": {"this_calculation": ["Our DFT code, r²SCAN+D4 relaxation in a fixed cell for the elastic constants, 2 runs (2 atoms, 18×18×18 k-mesh, 3 steps): 59 s to 1.9 min each on 16 vCPUs (Intel Xeon).", "Our DFT code, r²SCAN+D4 relaxation in a fixed cell for the elastic constants (2 atoms, 18×18×18 k-mesh, 1 step): 17 s on 4 vCPUs (Intel Xeon).", "dftd4, D4 dispersion coefficients under strain (2 atoms): 1 s on 4 vCPUs (AMD EPYC).", "Together these used 47 vCPU-minutes."]}}